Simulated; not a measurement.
{"formula": "BaTiO3", "space_group": "R3m", "property": "a dopant's or impurity's charge states, levels and formation energy", "of": {"defect": "Nb on Ti's site"}, "series": ["Guests on Ti's site in BaTiO3 (R3m)", "Nb on Ti's site in different crystals"], "results": {"r²SCAN": {"method": {"name": "r²SCAN supercell at one k-point, searched from several starting structures in PBEsol, corrected for its size, and set against HSE06's band edges, with the energies of the states that are stable or nearly so from a larger supercell of 130 atoms", "program": "VASP 6.6.1 for the supercells and the alignment of the band edges, and our DFT code for the host's permittivities, gap in HSE06 and competing phases, with our own scripts for the search, the relaxations and the size correction", "known_error": "As it's run here, against 33 measured levels of 4d and 5d metals on a site (21 in Si or Ge), this method was 0.18 eV off on average, or 14% of the gap (35% at worst), and mostly too high, where guessing mid-gap is 26% off. Any that it didn't find in the gap (5) count as at its edge. That passed our mark. As it's run here, 16 levels of single donors were 0.12 eV from measured ones on average, or 39% of their mean depth. It gave no value for 4 more, which may be the harder ones. The tests of the method as it's run here weren't blind: the calculation, and our rules for which values count, were refined after results on those cases had been seen, though nothing was fitted to them. With earlier builds and no larger supercell, a blind test missed our pass mark on 20 donors, whose depths were 0.15 eV from measured ones on average (75% of the mean depth). Formation energies were checked only for 8 interstitial 3d metals in Si, and were 0.43 eV (16%) from measured ones on average, and mostly too low.", "formation_energies": "They are VASP's, all raised by 0.09 eV, which is our DFT code's difference from it on single points at a charge of +1, each with its own elements. That is because VASP's PAW files here are lighter."}, "values": {"host_band_gap_in_HSE06_eV": 3.96, "stable_charges": [1, 0], "further_charges_may_be_stable": true, "transition_levels": [{"charges": "+1/0", "rests_on": "the carrier's orbital in the distorted cell without it, which avoids self-interaction", "above_valence_band_eV": 3.52, "below_conduction_band_eV": 0.44, "kind": "electron localised at the defect"}], "formation_energy_with_fermi_level_at_valence_band_top_eV": {"+1": -3.29, "0": 0.23}, "formation_energy_with_fermi_level_in_mid_gap_eV": -1.31, "growth_for_these_energies": {"favours_the_defect": "most", "chemical_potentials_from_elements_at_0_K_eV": {"Nb": 0.0, "Ti": -1.25}, "in_equilibrium_with": ["solid Ba₃Ti₂NbO₉ from Alexandria"]}, "unpaired_electrons": {"+1": 0, "0": 1}}, "bader_charges": {"method": "Bader's partition of r²SCAN's density in our DFT code, on VASP's structures and spins, in units of e. They are usually much smaller than formal charges.", "by_the_cell's_charge": {"+1": {"guest": 2.82, "atom_that_it_replaces": 2.3, "nearest_neighbours": [{"element": "O", "count": 6, "mean_charge": -1.3, "in_the_perfect_crystal": -1.29}]}}}, "second_code": {"method": "Our DFT code repeated the stable states in r²SCAN as single points on VASP's structures and spins, with its own PAW files and its own energies of the elements. It then searched each for a lower electronic state, with the spin free and the atoms held. The structures, the band edges, any change in a larger supercell and any hydrogen-like estimate are taken from the first calculation, so those aren't checked. For a localised carrier only the closed shell at its structure was repeated, since its energy is taken from that.", "levels_above_valence_band": {"(+1/0)": {"VASP_eV": 3.52, "dft_eV": 3.57, "difference_as_percent_of_the_gap": 1.3}}, "formation_energy_from_the_elements_in_mid_gap": {"VASP_eV": -0.15, "dft_eV": -0.07, "difference_as_percent": 57.0}, "search_by_charge": {"+1": "It found no state more than 0.05 eV lower."}}}, "HSE06": {"method": {"name": "HSE06 supercell at one k-point, with the atoms relaxed from where r²SCAN left them after a search in PBEsol, and corrected for its size, with r²SCAN's changes of energy in a larger supercell of 130 atoms", "program": "Our DFT code, after the semilocal runs in VASP 6.6.1, with our own scripts for the search, the relaxations and the size correction", "known_error": "As it's run here, against 33 measured levels of 4d and 5d metals on a site (21 in Si or Ge), this method was 0.12 eV off on average, or 10% of the gap (32% at worst), and mostly too high, where guessing mid-gap is 26% off. Any that it didn't find in the gap (6) count as at its edge. That passed our mark. As it's run here, 19 levels of single donors were 0.10 eV from measured ones on average, or 32% of their mean depth. It gave no value for 1 more, which may be the harder ones. The tests of the method as it's run here weren't blind: the calculation, and our rules for which values count, were refined after results on those cases had been seen, though nothing was fitted to them. With an earlier build of VASP, no larger supercell and the atoms held, a blind test missed our pass mark on 20 donors, whose depths were 0.13 eV from measured ones on average (59% of the mean depth)."}, "values": {"host_band_gap_eV": 4.16, "stable_charges": [1, 0], "further_charges_may_be_stable": true, "transition_levels": [{"charges": "+1/0", "above_valence_band_eV": 3.45, "below_conduction_band_eV": 0.71}], "capture_of_a_carrier": {"charge_before": 0, "captures": "hole", "zero_phonon_line_eV": 3.45, "relaxation_energy_eV": 0.95, "mean_phonon_energy_meV": 78, "huang_rhys_factor": 12.2, "classical_barrier_to_nonradiative_capture_eV": 1.64, "emission_peak_if_radiative_eV": 2.5, "emission_width_at_300_K_eV": 0.67}}}, "DD-RSH-CAM": {"method": {"name": "DD-RSH-CAM supercell at one k-point, with the atoms relaxed from where r²SCAN left them after a search in PBEsol, and corrected for its size, with r²SCAN's changes of energy in a larger supercell of 130 atoms", "program": "Our DFT code, after the semilocal runs in VASP 6.6.1, with our own scripts for the search, the relaxations and the size correction", "known_error": "As it's run here, against 31 measured levels of 4d and 5d metals on a site (21 in Si or Ge), this method was 0.17 eV off on average, or 13% of the gap (32% at worst), and mostly too high, where guessing mid-gap is 25% off. Any that it didn't find in the gap (6) count as at its edge. That passed our mark. It gave no value for 2 more. As it's run here, 20 levels of single donors were 0.15 eV from measured ones on average, or 50% of their mean depth, and mostly too deep. The tests of the method as it's run here weren't blind: the calculation, and our rules for which values count, were refined after results on those cases had been seen, though nothing was fitted to them. With an earlier build of VASP, no larger supercell and the atoms held, a blind test missed our pass mark on 17 donors, whose depths were 0.19 eV from measured ones on average (79% of the mean depth)."}, "values": {"host_band_gap_eV": 5.19, "stable_charges": [1, 0], "further_charges_may_be_stable": true, "transition_levels": [{"charges": "+1/0", "above_valence_band_eV": 3.76, "below_conduction_band_eV": 1.43}], "capture_of_a_carrier": {"charge_before": 0, "captures": "hole", "zero_phonon_line_eV": 3.76, "relaxation_energy_eV": 1.11, "mean_phonon_energy_meV": 79, "huang_rhys_factor": 14.0, "classical_barrier_to_nonradiative_capture_eV": 1.59, "emission_peak_if_radiative_eV": 2.65, "emission_width_at_300_K_eV": 0.73}}}}, "formation_energy_from_the_elements_in_mid_gap": {"about": "The guest comes from its element at 0 K, and any atom that it replaces returns to its own, so no compound limits their chemical potentials. The Fermi level is in the middle of HSE06's gap, and each method has its own lowest charge there. The elements have r²SCAN's structures and magnetic orders in each method, but for weak moments and moves worth under 0.05 eV, and any change that r²SCAN found in a larger supercell is added in each. Unless it's noted otherwise, the r²SCAN and rev-vdW-DF2 values are VASP's, shifted by our DFT code's difference from it on single points in r²SCAN. The HSE06 value comes from the same code and supercells as its levels, with no dispersion forces. The rev-vdW-DF2 value comes from single points in VASP on r²SCAN's structures and spins, at each charge within 0.5 eV of the lowest in r²SCAN. HSE06's and rev-vdW-DF2's formation energies haven't been checked against measurements. HSE06's value rests on elemental Nb and Ti, and a hybrid is poorly suited to a metal with partly filled d bands.", "r²SCAN": {"program": "VASP, shifted towards our DFT code", "charge": 1, "energy_eV": -0.07}, "HSE06": {"program": "our DFT code", "charge": 1, "energy_eV": 0.05, "by_charge_with_fermi_level_at_valence_band_top_eV": {"+1": -2.03, "0": 1.42}}, "rev-vdW-DF2": {"program": "VASP, shifted towards our DFT code", "charge": 1, "energy_eV": 0.02}, "agreement": {"on_the_sign": "too near zero to tell", "spread_eV": 0.12}}, "explaining_quantities": {"about": "These are for the first supercell, and the charges that came out stable, except those whose energy is only an estimate. Each functional relaxes from the last one's structure, and stops once it's predicted to gain under 8 meV more (16 in r²SCAN, after its first step), so distances may be a few hundredths of an Å off its own minimum, or still the last one's. One k-point can split bonds that should be equal, by as much as 6% for a soft centre in a narrow gap, and so a splitting of that size doesn't show a real distortion. A guest's move off its site may be false too. Orbitals are Kohn–Sham ones at the supercell's one k-point, which misses the band edges, and count from that functional's own valence-band top with no correction for the cell's charge, so they aren't transition levels. The nearest atoms needn't all be bonded.", "host_band_edges_on_r²SCAN's_structure_with_the_mean_potentials_aligned": {"r²SCAN": {"valence_band_top_eV": 0.0, "conduction_band_bottom_eV": 2.83}, "HSE06": {"valence_band_top_eV": -0.73, "conduction_band_bottom_eV": 3.23}}, "host_static_permittivity_in_r²SCAN_principal_values": [23.8, 46.5, 46.5], "r²SCAN": {"moments_and_shares": "within VASP's atomic spheres", "nearest_atoms_of_the_replaced_atom_Å": {"O": [1.89, 1.89, 1.9, 2.13, 2.14, 2.14]}, "by_charge": {"+1": {"nearest_atoms_Å": {"O": [1.94, 1.95, 1.96, 2.05, 2.07, 2.07]}, "guest_off_its_site_Å": 0.08, "largest_move_of_a_host_atom_Å": 0.07, "the_cell's_moment_μB": 0, "highest_filled_orbital": {"eV": -0.16, "percent_on_the_guest": 0}, "lowest_empty_orbital": {"eV": 2.74, "percent_on_the_guest": 6}}, "0": {"nearest_atoms_Å": {"O": [1.95, 1.97, 1.98, 1.99, 2.05, 2.06]}, "guest_off_its_site_Å": 0.1, "largest_move_of_a_host_atom_Å": 0.11, "percent_of_the_trapped_carrier_on_the_guest": 3}}}, "HSE06": {"moments_and_shares": "Hirshfeld's and Voronoi's, in our DFT code", "nearest_atoms_of_the_replaced_atom_Å": {"O": [1.85, 1.85, 1.86, 2.18, 2.19, 2.19]}, "by_charge": {"+1": {"nearest_atoms_Å": {"O": [1.91, 1.91, 1.92, 2.07, 2.09, 2.1]}, "guest_off_its_site_Å": 0.11, "largest_move_of_a_host_atom_Å": 0.06, "the_cell's_moment_μB": 0, "highest_filled_orbital": {"eV": -0.19, "percent_on_the_guest": 0}, "lowest_empty_orbital": {"eV": 4.16, "percent_on_the_guest": 8}}, "0": {"nearest_atoms_Å": {"O": [1.92, 1.94, 1.95, 1.97, 2.09, 2.09]}, "guest_off_its_site_Å": 0.12, "largest_move_of_a_host_atom_Å": 0.18, "the_cell's_moment_μB": 1, "moment_on_the_guest_μB": 0.02, "highest_filled_orbital": {"eV": 2.58, "percent_on_the_guest": 2}, "lowest_empty_orbital": {"eV": 4.22, "percent_on_the_guest": 8}}}}, "DD-RSH-CAM": {"moments_and_shares": "Hirshfeld's and Voronoi's, in our DFT code", "nearest_atoms_of_the_replaced_atom_Å": {"O": [1.84, 1.84, 1.85, 2.19, 2.2, 2.2]}, "by_charge": {"+1": {"nearest_atoms_Å": {"O": [1.9, 1.9, 1.91, 2.08, 2.1, 2.1]}, "guest_off_its_site_Å": 0.1, "largest_move_of_a_host_atom_Å": 0.06, "the_cell's_moment_μB": 0, "highest_filled_orbital": {"eV": -0.19, "percent_on_the_guest": 0}, "lowest_empty_orbital": {"eV": 5.16, "percent_on_the_guest": 11}}, "0": {"nearest_atoms_Å": {"O": [1.91, 1.92, 1.95, 1.96, 2.1, 2.1]}, "guest_off_its_site_Å": 0.12, "largest_move_of_a_host_atom_Å": 0.19, "the_cell's_moment_μB": 1, "moment_on_the_guest_μB": 0.01, "highest_filled_orbital": {"eV": 2.03, "percent_on_the_guest": 1}, "lowest_empty_orbital": {"eV": 5.21, "percent_on_the_guest": 12}}}}}, "structure": {"host": {"relaxed_in": "r²SCAN", "relaxed_by": "our DFT code", "cell": {"a": 5.68, "c": 6.994}, "sites": [["Ba", "3a", 0, 0, 0], ["Ti", "3a", 0, 0, 0.4865], ["O", "9b", 0.1634, 0.8366, 0.3496]], "starting_structure": "a measured one from the Crystallography Open Database"}, "defect_in_r²SCAN": {"supercell_vectors_Å": [[-5.68, 6.558, -4.663], [2.84, 8.198, 4.663], [5.68, 6.558, -4.663]], "the_16_nearest_atoms_from_the_guest_by_charge_Å": {"+1": [["O", -1.41, -0.79, -1.08], ["O", 1.42, -0.79, -1.07], ["O", 0.01, 1.65, -1.07], ["O", 0.01, -1.62, 1.25], ["O", -1.42, 0.84, 1.24], ["O", 1.43, 0.84, 1.24], ["Ba", 0.0, -3.28, -1.16], ["Ba", -2.85, -1.64, 1.18], ["Ba", -2.85, 1.66, -1.16], ["Ba", 0.01, 0.01, -3.5], ["Ba", 2.87, -1.64, 1.18], ["Ba", 2.86, 1.66, -1.16], ["Ba", 0.0, 3.33, 1.18], ["Ba", 0.0, 0.01, 3.54], ["Ti", -2.88, 1.68, 2.28], ["Ti", 2.88, 1.67, 2.28]], "0": [["O", -1.38, -0.82, -1.11], ["O", -1.36, 0.81, 1.18], ["O", 0.04, 1.62, -1.13], ["O", 1.44, -0.82, -1.11], ["O", 0.02, -1.66, 1.21], ["O", 1.45, 0.81, 1.21], ["Ba", -2.84, 1.64, -1.18], ["Ba", -2.84, -1.67, 1.17], ["Ba", 0.02, 3.3, 1.16], ["Ba", 0.02, -0.01, -3.51], ["Ba", 0.02, -3.31, -1.18], ["Ba", 2.88, 1.64, -1.18], ["Ba", 2.88, -1.66, 1.18], ["Ba", 0.03, -0.02, 3.52], ["Ti", -2.87, 1.63, 2.31], ["Ti", 0.01, -3.33, 2.28]]}}}, "notes": {"on all the methods": ["Charges from +1 to −1 were calculated, in a supercell of 60 atoms whose images lie 9.8 Å apart. There, at one mean-value k-point, away from Γ, VASP relaxed 16 defect structures with PBEsol, and then, with r²SCAN, the best at each charge that the defect held. A relaxation stops, often at its first step in the second functional, once it is predicted to gain under 4 meV more in the first or 8 meV in the second (16 after its first step), and that gain is counted. One that runs out of steps may have up to 50 meV left. The size correction (after Kumagai and Oba) uses a static permittivity of 24 to 47 by axis. Of the structures in PBEsol, 4 began from random distortions, at a charge of +1. Where PBEsol left other forms near the best there, the lowest few were relaxed in r²SCAN too. That stage found no clearly lower state that is counted.", "Only the nearest neighbours are listed, so longer bonds may be left out.", "Every value leaves out spin–orbit coupling, which in r²SCAN hardly changes the host's gap.", "The host was relaxed with its symmetry kept. On a coarser k-mesh that both codes took, VASP's gap with the supercell's PAW files differs from our DFT code's in HSE06 by −0.079 eV (−2.0%), and in DD-RSH-CAM by −0.089 eV (−1.8%). The conduction-band bottom is set by our DFT code's gap, so depths below it from VASP's cells would change by as much against VASP's own.", "DD-RSH-CAM's share of exact exchange comes from the electronic permittivity in r²SCAN, and wasn't made self-consistent. Fitted to the screening in the random-phase approximation on r²SCAN's bands, its inverse range is 1.46 Å⁻¹.", "The search can still miss a lower structure. In 91 settled defects of a random sample, twelve further random starting structures at each charge that they held lowered the least energy at some Fermi level by over 0.1 eV in 11, in r²SCAN's first supercell. The median of those falls was 0.4 eV (17% of the gap), and the largest 1.9 eV. Counting unstable charges too, 27 of 424 states fell by over 0.1 eV. This record's values include no such further random structures.", "To scale any error here, 0.1 eV is 2.5% of this crystal's gap in HSE06. The tests and other runs of ours that the methods' notes cite mostly used earlier builds of the programs."], "on r²SCAN": ["Aligned by the mean electrostatic potential, HSE06's valence-band top lies 0.73 eV below r²SCAN's, and its conduction-band bottom 0.41 eV above r²SCAN's, whose gap is 2.83 eV with the supercell's settings. Unless it is said below, a deep level stays put while those edges move, so its depth changes by that edge's shift.", "With r²SCAN, VASP also relaxed the states that are stable or nearly so in a larger supercell, of 130 atoms whose images lie 12.7 Å apart, and corrected them likewise. That changed their energies by +0.02 eV at +1 and −0.11 eV at 0 with the electron trapped. The results include those changes, while the structures are the first cell's. Any other charge takes the change of the nearest one that was repeated without a trapped carrier. Counting from the valence-band top, the first cell alone gave (+1/0) at 3.65 eV. A still larger cell might move (+1/0) by up to as much again, either way.", "At the level (+1/0) the electron is localised on a single Ti (one with 6 O neighbours). Its energy is taken from the orbital that it fills, in the distorted cell with that orbital empty, since r²SCAN would spread it out, and moves with the conduction-band bottom from r²SCAN to HSE06. It isn't known whether the defect can turn negative, since no starting structure put a second electron into the first one's distortion.", "At a charge of +1, it has 6 O at 1.94 to 2.07 Å, where Ti had 6 O at 1.87 to 2.16 Å. At a charge of 0 the defect has the localised electron. 56% of its orbital is on one Ti, with 14% in all on two more Ti nearby. The first Ti's 6 bonds to O, of 1.88 to 2.14 Å, change by between −0.04 and +0.17 Å.", "That relaxation includes its change of −0.08 eV from the first supercell to the larger one in r²SCAN, since that cell changed the two charges' energies unequally. Of the first supercell's 0.49 eV, 0.21 eV is the correction for the cell's size, mostly for the ions' polarisation beyond it. The motion and its forces are only those within the cell. By the forces that set off that motion, the phonons' mean energy is 74 meV, and so the Huang–Rhys factor is 5.5. That makes the band 0.41 eV wide at half its height in the cold, and 0.43 eV at 300 K. The two states' parabolas cross 5.9 eV up, which is the classical barrier to capture without light. Any error in HSE06's gap passes into these energies. Stiff modes rule the phonons' mean energy, so the Huang–Rhys factor is a lower bound. This isn't the light of a transition within Nb's own d or f shells, which wasn't calculated. The hole is taken from its band's edge, though by this method it first traps itself in this crystal, by 0.28 eV, which would lower the zero-phonon line by as much. In our tests of an earlier version of this method in GaN, emission peaks were 0.15 to 0.9 eV too low, or 4 to 26% of its gap.", "Where Nb has a partly filled d or f shell, its levels are less sure, since r²SCAN misplaces such a shell. At a charge of −1 the extra electrons spread widely from each of the search's usual starting structures that settled in PBEsol, whose conduction band lies too low. So four distorted starting structures were relaxed again at a k-point where that band lies 0.08 eV higher. None gave a settled structure with those electrons localised in the gap. A DX centre isn't ruled out.", "By this method an electron also traps itself in the perfect crystal, by 0.26 eV, so no more than the rest of its depth binds it to the defect.", "O₂ is taken as no richer than at 1000 K and 1 bar, and all else is at 0 K. With the Fermi level less than 3.29 eV above the valence-band top its energy is below zero, so it would form until it had pushed the Fermi level back.", "In such a compound of Ti, HSE06's gap may be too wide as well as too narrow, and the levels' depths err with it. The edges' error also passes into the formation energies of charged states, and of those with a shallow or localised carrier.", "The chemical potentials rest on energies at 0 K in r²SCAN, by our DFT code, of the elements, the host and any competing phases, each relaxed within its symmetry and searched for lower magnetic states in small cells. Those phases were picked from lists of known and predicted crystals by earlier calculations and learned potentials' estimates, so one may have been missed. Unmeasured cells that seem to be only the host with a little of the guest weren't counted.", "The formation energy depends only on the difference between the two chemical potentials, and other pairs may give the same.", "The potentials depend on a compound of which our lists have no measured structure. If it isn't really so stable, the defect would usually cost less."], "on HSE06": ["Our DFT code then relaxed the perfect cell and two of the defect's structures in HSE06, on the same lattice. The perfect cell's atoms moved by up to 0.04 Å, which gained 0.23 eV, and the defect's structures were given the same moves beforehand. The valence-band top and the gap of 4.16 eV are HSE06's by our DFT code for the crystal's own cell, whose atoms were relaxed likewise, but on a k-mesh and with its symmetry kept. That widened the gap by 0.20 eV.", "At each structure's end our DFT code searched for a lower electronic state, with the net spin free. The atoms were held in that search, so it can miss a state that is lower only once they have moved. For the states that count it found none more than 0.03 eV lower.", "With r²SCAN, VASP also relaxed the states that are stable or nearly so in a larger supercell, of 130 atoms whose images lie 12.7 Å apart, and corrected them likewise. That changed their energies by +0.02 eV at +1 and −0.11 eV at 0. HSE06 wasn't run in that cell, and its energies at those charges are given the same changes. A still larger cell might move a level by up to as much again, either way. Any other charge takes the change of the nearest one that was repeated without a trapped carrier. Where its own electron is spread and not trapped, that state takes the change of the one without it.", "As the Fermi level rises through the gap, the defect's charge goes from +1 to 0. (+1/0) lies 3.45 eV above the valence-band top and 0.71 eV below the conduction-band bottom. No negative state was found to be stable in the gap (but no starting structure put a second electron into the first one's distortion).", "That study's energy at a charge of 0 isn't plain r²SCAN's, whose self-interaction tends to spread a carrier. The trapped electron's energy is taken from its orbital, as calculated in the same structure without that carrier.", "At a charge of +1, it has 6 O at 1.91 to 2.10 Å, where Ti had 6 O at 1.83 to 2.22 Å. At a charge of 0, with one unpaired electron and 77% of the atoms' spin on one Ti, it has 6 O at 1.92 to 2.09 Å, where Ti had 6 O at 1.83 to 2.22 Å.", "The defect's own relaxation in HSE06 gained 0.03 eV at +1 and 0.13 eV at 0. With self-interaction taken out, the study in r²SCAN traps an electron 0.44 eV from the conduction-band bottom, at a charge of 0. Methods can differ by half an eV or more on such a carrier, even on one structure.", "At a charge of 0 the defect can capture a hole from the valence-band top, which frees 3.45 eV. The atoms then move, by 1.7 amu^½ Å in mass-weighted distance, and give 0.95 eV to phonons, so the emission peaks at 2.50 eV. Of that relaxation, 0.19 eV is the correction for the cell's size, mostly for the ions' polarisation beyond it. The motion and its forces are only those within the cell. By the forces that set off that motion, the phonons' mean energy is 78 meV, and so the Huang–Rhys factor is 12. That makes the band 0.64 eV wide at half its height in the cold, and 0.67 eV at 300 K. The two states' parabolas cross 1.6 eV up, which is the classical barrier to capture without light. Any error in HSE06's gap passes into these energies. Stiff modes rule the phonons' mean energy, so the Huang–Rhys factor is a lower bound. This isn't the light of a transition within Nb's own d or f shells, which wasn't calculated. This hybrid's light, as it's calculated here, wasn't checked against measurement.", "Where Nb has a partly filled d or f shell, its levels are less sure, since its starting structures and spins come from semilocal functionals, and a hybrid too can misplace such a shell. At a charge of −1 the extra electrons spread widely from each of the search's usual starting structures that settled in PBEsol, whose conduction band lies too low. So four distorted starting structures were relaxed again at a k-point where that band lies 0.08 eV higher. None gave a settled structure with those electrons localised in the gap. A DX centre isn't ruled out.", "In such a compound of Ti, HSE06's gap may be too wide as well as too narrow, and the levels' depths err with it."], "on DD-RSH-CAM": ["Our DFT code then relaxed the perfect cell and two of the defect's structures in DD-RSH-CAM, on the same lattice. The perfect cell's atoms moved by up to 0.04 Å, which gained 0.33 eV, and the defect's structures were given the same moves beforehand. The valence-band top and the gap of 5.19 eV are DD-RSH-CAM's by our DFT code for the crystal's own cell, whose atoms were relaxed likewise, but on a k-mesh and with its symmetry kept. That widened the gap by 0.26 eV. DD-RSH-CAM's share of exact exchange falls from 100% at short range to 19% at long range, which is the inverse of the crystal's electronic permittivity, and is half way between at 0.3 Å. Where a band edge is made of d levels whose shell isn't full, DD-RSH-CAM's gap can be far too wide: by 1 to 3 eV in the monoxides from MnO to NiO (Liu et al., 2020, J. Phys.: Condens. Matter 32, 015502). In our tests it is 0.7 eV too wide in TiO₂, whose shell is empty, and in LiCoO₂, whose cobalt has no moment, it is 6.5 eV where HSE06 gives 4.2.", "At each structure's end our DFT code searched for a lower electronic state, with the net spin free. The atoms were held in that search, so it can miss a state that is lower only once they have moved. For the states that count it found none more than 0.03 eV lower.", "With r²SCAN, VASP also relaxed the states that are stable or nearly so in a larger supercell, of 130 atoms whose images lie 12.7 Å apart, and corrected them likewise. That changed their energies by +0.02 eV at +1 and −0.11 eV at 0. DD-RSH-CAM wasn't run in that cell, and its energies at those charges are given the same changes. A still larger cell might move a level by up to as much again, either way. Any other charge takes the change of the nearest one that was repeated without a trapped carrier. Where its own electron is spread and not trapped, that state takes the change of the one without it.", "As the Fermi level rises through the gap, the defect's charge goes from +1 to 0. (+1/0) lies 3.76 eV above the valence-band top and 1.43 eV below the conduction-band bottom. No negative state was found to be stable in the gap (but no starting structure put a second electron into the first one's distortion).", "That puts (+1/0) 0.44 eV below HSE06's conduction-band bottom. That study's energy at a charge of 0 isn't plain r²SCAN's, whose self-interaction tends to spread a carrier. The trapped electron's energy is taken from its orbital, as calculated in the same structure without that carrier.", "At a charge of +1, it has 6 O at 1.90 to 2.10 Å, where Ti had 6 O at 1.82 to 2.22 Å. At a charge of 0, with one unpaired electron and 82% of the atoms' spin on one Ti, it has 6 O at 1.91 to 2.10 Å, where Ti had 6 O at 1.82 to 2.22 Å.", "The defect's own relaxation in DD-RSH-CAM gained 0.04 eV at +1 and 0.25 eV at 0. With self-interaction taken out, the study in r²SCAN traps an electron 0.44 eV from the conduction-band bottom, at a charge of 0. Methods can differ by half an eV or more on such a carrier, even on one structure.", "At a charge of 0 the defect can capture a hole from the valence-band top, which frees 3.76 eV. The atoms then move, by 1.8 amu^½ Å in mass-weighted distance, and give 1.11 eV to phonons, so the emission peaks at 2.65 eV. Of that relaxation, 0.20 eV is the correction for the cell's size, mostly for the ions' polarisation beyond it. The motion and its forces are only those within the cell. By the forces that set off that motion, the phonons' mean energy is 79 meV, and so the Huang–Rhys factor is 14. That makes the band 0.70 eV wide at half its height in the cold, and 0.73 eV at 300 K. The two states' parabolas cross 1.6 eV up, which is the classical barrier to capture without light. Any error in DD-RSH-CAM's gap passes into these energies. Stiff modes rule the phonons' mean energy, so the Huang–Rhys factor is a lower bound. This isn't the light of a transition within Nb's own d or f shells, which wasn't calculated. This hybrid's light, as it's calculated here, wasn't checked against measurement.", "Where Nb has a partly filled d or f shell, its levels are less sure, since its starting structures and spins come from semilocal functionals, and a hybrid too can misplace such a shell. At a charge of −1 the extra electrons spread widely from each of the search's usual starting structures that settled in PBEsol, whose conduction band lies too low. So four distorted starting structures were relaxed again at a k-point where that band lies 0.08 eV higher. None gave a settled structure with those electrons localised in the gap. A DX centre isn't ruled out."]}, "run_times": ["HSE06 single point, with a search for lower states, in our DFT code, 2 runs (60 atoms): 83 to 247 s each on 8 vCPUs (AMD EPYC).", "HSE06 relaxation, with a search for lower states, in our DFT code, 3 runs (60 atoms): 240 to 2,826 s each on 8 vCPUs (AMD EPYC, Intel Xeon).", "HSE06 band edges of the host in our DFT code (5 atoms): 7 s on 16 vCPUs (AMD EPYC).", "HSE06 relaxation of the host's own cell in our DFT code (5 atoms): 13 s on 8 vCPUs (AMD EPYC).", "HSE06 band edges of the host in our DFT code (5 atoms): 16 s on 8 vCPUs (Intel Xeon).", "DD-RSH-CAM single point, with a search for lower states, in our DFT code, 2 runs (60 atoms): 127 to 341 s each on 8 vCPUs (AMD EPYC).", "DD-RSH-CAM relaxation, with a search for lower states, in our DFT code, 3 runs (60 atoms): 403 to 2,671 s each on 8 vCPUs (AMD EPYC, Intel Xeon).", "DD-RSH-CAM band edges of the host in our DFT code (5 atoms): 13 s on 16 vCPUs (AMD EPYC).", "DD-RSH-CAM relaxation of the host's own cell in our DFT code (5 atoms): 23 s on 8 vCPUs (AMD EPYC).", "DD-RSH-CAM band edges of the host in our DFT code (5 atoms): 83 s on 8 vCPUs (Intel Xeon).", "HSE06 single point of a reference in our DFT code, 2 runs (1 to 2 atoms): 20 to 37 s each on 8 vCPUs (AMD EPYC).", "r²SCAN single point, with a search for lower states, in our DFT code, 3 runs (60 atoms): 25 to 41 s each on 8 vCPUs (AMD EPYC).", "r²SCAN single point of a reference in our DFT code, 2 runs (1 to 2 atoms): 5 to 6 s each on 8 vCPUs (AMD EPYC)."]}